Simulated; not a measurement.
{"formula": "Au8Ga2Sn", "space_group": "C2/m", "property": "Mössbauer parameters", "of": {"nucleus": "119Sn"}, "method": {"name": "r²SCAN", "program": "dft", "known_error": "In our tests its isomer shifts missed 27 measured ones by 0.12 mm/s on average, and its splittings were typically a quarter off, and too large for tin(II)."}, "notes": ["The parameters are for atoms at rest. Velocities are for the γ ray of 23.87 keV. The splitting has the sign of eQVzz, for the excited level's tabulated quadrupole moment Q of −132 mb (Stone, IAEA, INDC(NDS)-0833, 2021).", "The isomer shift is against CaSnO₃ or SnO₂, from the density at the nucleus by a straight line that is fitted to the measured shifts of 27 sites. How well it ranks similar crystals hasn't been tested.", "Spin–orbit coupling is left out, which can move the gradients at and beside Au and Sn. In our tests it moved some heavy elements' by next to nothing, and Bi's in Bi₂Se₃ by over half."], "caution": "The crystal's structure or ground state is in some doubt; see the notes after the results.", "values": {"sites": {"Sn": {"isomer_shift_mm_per_s": 2.11, "quadrupole_splitting_mm_per_s": 0.76, "Vzz_1e21_V_per_m2": -9.03, "asymmetry": 0.27, "Vzz_axis": "at 43° to its shortest bond (to Au)"}}}, "structure": {"cell": {"a": 17.792, "b": 3.626, "c": 6.766, "beta": 77.03}, "sites": [["Au", "4i", 0.0665, 0, 0.3452], ["Au", "4i", 0.1692, 0, 0.9774], ["Au", "4i", 0.3096, 0, 0.6869], ["Au", "4i", 0.44, 0, 0.3188], ["Ga", "4i", 0.2967, 0, 0.3083], ["Sn", "2a", 0, 0, 0]], "relaxed_in": "r²SCAN", "starting_structure": "a calculated one from the Alexandria database"}, "ground_state": {"method": "r²SCAN", "program": "dft", "energy_above_hull_meV_per_atom": 34, "magnetic_order": "none"}, "notes_on_the_results": {"notes": ["By Löwdin's projections, Sn's valence shell holds 1.65 s and 2.73 p electrons, of which the p orbital along the axis of Vzz holds 1.00 electrons, and the two across it 0.86 each on average. These counts move charge from anions to cations, so they compare only between sites with like neighbours, and to about 0.03 electron. In our tests an imbalance of under 0.2 electron followed the gradient poorly. In a few test crystals an s electron was worth about +3.6 mm/s of shift, and a p electron −0.4.", "The remaining notes are on the crystal's structure and ground state.", "The crystal's relaxation moved far from the starting structure."]}, "run_times": {"this_property": ["r²SCAN single point with electric field gradients, 2 runs (11 atoms): 17 s (450 k-points) and 21 s (864 k-points) on 16 vCPUs (AMD EPYC).", "r²SCAN single point (11 atoms, 450 k-points): 25 s on 16 vCPUs (AMD EPYC).", "Together these used 17 vCPU-minutes."]}}